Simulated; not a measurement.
{"formula": "CaZn2Br6·6H2O", "space_group": "C2/m", "property": "orbital make-up of the electronic states", "method": {"name": "r²SCAN+rVV10, with Löwdin's projections of the states", "program": "our DFT code", "known_error": "In our tests on 61 crystals, our DFT code and VASP agreed within 0.05 eV on a centre and 1 point on a share nine times in ten, but another choice of orbitals often changes a share by 10 to 60% of itself, and typically moves a centre by 0.1 eV, or by 0.3 for an early metal's d and 0.7 for a metal's p."}, "notes": ["Our DFT code projects the states on free atoms' orbitals, made orthogonal by Löwdin's method, and our own script averages over energy, so counts and shares are approximate.", "A shell's centre is the mean energy of the middle 80% of its filled states, over all its element's atoms, and its marks are the means around their 10% and 90% points. Its count includes its share of the bonds, so a formally empty shell has one too.", "What a shell has below the lowest energy that is counted, as in the 2s bands of N, O and F, is left out, so its count can be short.", "In our tests against measurement (in arXiv:1505.05245 and arXiv:2007.11150), r²SCAN put the d states of Zn and Cd 1.6 to 3.2 eV too high.", "Energies are from the valence-band top, and states are counted down to −12 eV, or −17 for Zn 3d. A shell may have gaps between its marks, so its centre is a mean and needn't be a level. Weight in a distant band can pull a mark far out, and the centre too.", "The shares of the highest filled and the lowest empty state are means over any states that are degenerate with them. Those within 0.3 eV can differ, since a flatter band nearby can outweigh that state.", "The empty d shell of Ca is projected on for the shares, and not for the counts.", "The d shell of Ca is wide enough to take in part of the neighbours' states, so its weight in the filled states can be too high.", "These states are calculated without spin–orbit coupling, which would split Br 4p.", "The remaining notes are on the crystal's structure and ground state.", "In a crystal of molecules, the gap in r²SCAN+rVV10 was typically 35 to 45% narrower than by G₀W₀ in our tests."], "caution": "Some of these results are doubtful; see the notes after them.", "structure": {"cell": {"a": 13.158, "b": 10.424, "c": 13.333, "beta": 112.78}, "sites": [["Ca", "4i", 0.0483, 0, 0.2074], ["Zn", "4i", 0.2793, 0, 0.6569], ["Zn", "4i", 0.4594, 0, 0.1942], ["O", "4i", 0.1381, 0, 0.9136], ["O", "4i", 0.2392, 0, 0.3191], ["O", "8j", 0.0405, 0.1547, 0.3311], ["O", "8j", 0.1051, 0.1642, 0.121], ["H", "8j", 0.0285, 0.1812, 0.6647], ["H", "8j", 0.076, 0.2504, 0.1134], ["H", "8j", 0.0942, 0.1635, 0.4053], ["H", "8j", 0.182, 0.074, 0.9485], ["H", "8j", 0.1814, 0.1743, 0.129], ["H", "8j", 0.2189, 0.4248, 0.6456], ["Br", "4i", 0.3773, 0, 0.8574], ["Br", "4i", 0.4431, 0, 0.6087], ["Br", "8j", 0.1444, 0.3143, 0.8809], ["Br", "8j", 0.1778, 0.193, 0.5996]], "relaxed_in": "r²SCAN+rVV10", "starting_structure": "a calculated one from the Materials Project"}, "values": {"filled_shells": {"Zn 3d": {"electrons_per_atom": 10.0, "centre_eV": -5.33, "lower_mark_eV": -5.4, "upper_mark_eV": -4.7}, "O 2p": {"electrons_per_atom": 5.1, "centre_eV": -4.1, "lower_mark_eV": -7.6, "upper_mark_eV": -1.5}, "H 1s": {"electrons_per_atom": 0.4, "centre_eV": -7.0, "lower_mark_eV": -7.8, "upper_mark_eV": -3.7}, "Br 4p": {"electrons_per_atom": 5.6, "centre_eV": -1.16, "lower_mark_eV": -3.3, "upper_mark_eV": -0.3}}, "shares_within_0.3_eV_of_the_valence_band_top_percent": {"Br 4p": 94, "O 2p": 3, "Zn 3d": 2, "the rest": 1}, "shares_within_0.3_eV_of_the_conduction_band_bottom_percent": {"H 1s": 16, "Br 4p": 15, "O 2p": 1, "the rest": 67}, "shares_of_the_highest_filled_state_percent": {"Br 4p": 93, "Zn 3d": 3, "O 2p": 3, "the rest": 1}, "shares_of_the_lowest_empty_state_percent": {"H 1s": 17, "Br 4p": 13, "O 2p": 1, "the rest": 69}}, "ground_state": {"method": "r²SCAN+rVV10", "program": "our DFT code", "energy_above_hull_meV_per_atom": 12, "magnetic_order": "none"}, "notes_on_the_results": {"notes": ["The rest of the states lies in shells that aren't named, such as most elements' outer s, or in no orbital, as between the atoms. At the conduction-band bottom it is so large that the named shells are a poor description. Most metals' empty p shells aren't projected on, so their neighbours' counts and shares take in part of that weight.", "The remaining notes are on the crystal's structure and ground state.", "The crystal's relaxation moved far from the starting structure."]}, "run_times": {"this_property": ["Our DFT code, r²SCAN+rVV10 single point with density of states, 2 runs (54 atoms, 48 k-points, 245-point k-mesh for the density of states): 3.0 min each on 16 vCPUs (Intel Xeon).", "Of these, the runs added for the analysis of the shells (methods run: r²SCAN+rVV10) used 49 vCPU-minutes.", "Of these, the runs added for the analysis of the band edges (methods run: r²SCAN+rVV10) used 49 vCPU-minutes.", "A calculation may also rest on runs that weren't added for it."]}}